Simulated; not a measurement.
{"formula": "SrTaO2N", "space_group": "C222_1", "property": "elastic stiffness", "method": {"name": "r²SCAN, from the stresses under small strains with the atoms relaxed, at 0 K", "program": "dft", "known_error": "In our tests of r²SCAN on semiconductors and insulators without moments, the bulk modulus was typically 6% from the measured one (167 crystals), and the shear modulus 4%, mostly too high (57)."}, "notes": ["The values leave out spin–orbit coupling.", "The remaining notes are on the crystal's structure and ground state.", "The gap in r²SCAN is typically 20 to 30% too narrow, by our tests.", "With spin–orbit coupling a gap in r²SCAN is usually too narrow, so it needn't be nearer the real one than the gap without."], "caution": "Some of these results are doubtful; see the notes after them.", "values": {"bulk_modulus_GPa": null, "shear_modulus_GPa": null, "young_modulus_GPa": null, "poisson_ratio": null, "elastically_stable": null, "elastic_constants_GPa": null, "density_g_per_cm3": 8.0}, "structure": {"cell": {"a": 7.966, "b": 8.061, "c": 8.138}, "sites": [["Sr", "8c", 0.2427, 0.0011, 0.2494], ["Ta", "8c", 0.0008, 0.2586, 0.9912], ["O", "4a", 0.9606, 0, 0], ["O", "4b", 0, 0.2375, 0.25], ["O", "8c", 0.249, 0.2124, 0.9997], ["N", "4a", 0.5342, 0, 0], ["N", "4b", 0, 0.7558, 0.25]], "relaxed_in": "r²SCAN", "starting_structure": "a calculated one from the Open Quantum Materials Database"}, "ground_state": {"method": "r²SCAN", "program": "dft", "energy_above_hull_meV_per_atom": 0, "magnetic_order": "none"}, "notes_on_the_results": {"notes": ["Two cells with opposite strains lie on average 0.39 meV per atom lower than they would if their stress were linear in the strain, so the stresses give no reliable elastic constants. That happens where the structure is a shallow saddle at 0 K, so that a small strain of either sign tips its atoms off their places.", "A linear fit to the stresses all the same gives, in GPa, C₁₁ = 373, C₁₂ = 68.5, C₁₃ = 113, C₂₂ = 318, C₂₃ = 116, C₃₃ = 301, C₄₄ = 117, C₅₅ = 115, C₆₆ = 108 (atoms relaxed under strains of about 1%, x along a and y in the plane of a and b). Hill's mean of those gives a bulk modulus of 176 GPa and a shear modulus of 113 GPa. These numbers may be far off, and don't count as results."]}, "run_times": {"this_property": ["r²SCAN relaxation in a fixed cell for the elastic constants, 7 runs (20 atoms, 72 k-points): from 26 s (3 steps) to 57 s (9 steps) on 16 vCPUs (Intel Xeon), summing to 4.9 min."]}}